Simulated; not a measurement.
{"formula": "Rb2MnI5", "space_group": "I4mm", "property": "magnetocrystalline anisotropy and orbital moments", "method": {"name": "r²SCAN with spin–orbit coupling, in the projected form, by second variation", "program": "dft", "known_error": "On insulators with first-row d³ or high-spin d⁵ ions in our tests, it missed the measured anisotropy by up to 0.35 meV per magnetic atom. On eight of those in the DFT code, second variation missed by up to 0.13 meV, which was half of that crystal's measured value, and gave the wrong sign for one with a tiny anisotropy. r²SCAN has no unique form for spins that can tilt. On 60 random magnets with small cells, in the DFT code but with older PAW data and coarser k-meshes, the spin–orbit part in its multicollinear form, which we trust less, differed from the projected form's by a median of 21%, and had the other sign for 6. In the projected form, second variation came within 10% of self-consistent runs for 56 of the 58 of those that had both."}, "notes": ["None of the insulators with first-row d³ or high-spin d⁵ ions that we set against measurement had a measured anisotropy over 0.3 meV per magnetic atom. Where the calculated one was larger, PBE and r²SCAN have differed by as much as a factor of two or three.", "The anisotropy is for 0 K, and includes the dipolar energy. We haven't tested the orbital moments against measurements.", "An element's sites are numbered as they come in the structure.", "The remaining notes are on the crystal's structure and ground state.", "In our tests on five chlorides and bromides, the gap in r²SCAN with a U was up to 1.5 eV too narrow.", "With spin–orbit coupling a gap in r²SCAN+U+rVV10 is usually too narrow, so it needn't be nearer the real one than the gap without.", "r²SCAN+U+rVV10 can choose the wrong magnetic order, or give one to a crystal that really has none."], "values": {"anisotropy_constant_MJ_per_m3": 0.62, "anisotropy_energy_meV_per_magnetic_atom": 1.4, "easy_axis": "c", "direction_is_clear_of_the_known_error": true, "spin_magnetisation_T": 0.13, "orbital_moments_μB": {"spins along c": {"Mn": 0.051, "I1": 0.047, "I2": 0.019}, "spins along a": {"Mn": 0.055, "I1": 0.018, "I2": 0.018}}}, "structure": {"cell": {"a": 8.491, "c": 9.684}, "sites": [["Rb", "4b", 0, 0.5, 0], ["Mn", "2a", 0, 0, 0.2043], ["I", "2a", 0, 0, 0.9245], ["I", "8c", 0.2253, 0.2253, 0.253]], "relaxed_in": "r²SCAN+U+rVV10 (U = 1.7 eV on Mn)", "starting_structure": "a calculated one from the Alexandria database"}, "ground_state": {"method": "r²SCAN+U+rVV10", "program": "dft", "energy_above_hull_meV_per_atom": 76, "magnetic_order": "ferromagnetic"}, "notes_on_the_results": {"notes": ["Spin–orbit coupling is added to the collinear state by second variation. In r²SCAN the spin moments within atomic spheres are Mn 4.09, I1 −0.04, I2 −0.05 μB. This calculation leaves out the U, so its moments and gap differ from the ground state's. Without spin–orbit coupling, and on a rough k-mesh, the gap is about 0.3 eV.", "The easy axis is c. Spins at right angles to it, along a, cost 1.36 meV per magnetic atom more, so K = 0.62 MJ/m³, to within about 0.05 from the k-points and their smearing.", "In meV per magnetic atom, the energy along a less that along c is made of +1.36 from spin–orbit coupling in second variation and +0.00 from the dipolar fields between the atoms (without a sample's shape). Half the change in each element's spin–orbit energy is Rb +0.00, Mn −0.41, I +1.56. That splits what two elements cause together equally between them, and would add up to the first part if second order were exact.", "Orbital moments are means over a site's atoms, projected on orthogonalised (Löwdin) atomic orbitals, in second variation, and positive where parallel to the atom's spin.", "The anisotropy field 2|K|/M would be 11.7 T and the hardness 6.63, but no field, magnetic hardness or energy product is given as a value where μ₀M is under 0.2 T.", "The dipolar part is summed over the spin density of the run without spin–orbit coupling. It leaves out each atom's field on itself, taking an atom to be all the points that lie nearest to it. With touching spheres as the atoms, it would be +0.01 meV per magnetic atom, in place of +0.00.", "In its projected form, r²SCAN sees the spin density only along the direction that is being tested, so a tilt of the spins away from that direction has no exchange field.", "The finest k-mesh has 600 points, with a smearing of 0.05 eV. The directions are compared by their free energies at that smearing. The PAW data and the cutoff, of 528 eV, are the defaults of the DFT code."]}, "run_times": {"this_property": ["r²SCAN single point (8 atoms, 75 k-points, spin-polarised): 25 s on 4 vCPUs (Intel Xeon).", "NumPy and SciPy, dipolar sum over the spin density: 8 s on 4 vCPUs (Intel Xeon).", "r²SCAN single point with force-theorem magnetic anisotropy, continued from the converged state (8 atoms, 75 k-points, 600-point k-mesh for the non-self-consistent bands, spin-polarised): 3.0 min on 4 vCPUs (Intel Xeon).", "Together these used 14 vCPU-minutes."]}}